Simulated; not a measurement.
{"material": "amorphous SiO₂/largely crystalline HfO₂ with an oxide layer of 75% Al and 25% Zr", "family": "dipole layers between amorphous silica and largely crystalline hafnia", "design": {"dopant": "Al", "codopant": "Zr", "share": 25}, "added_cations_1e14_per_cm2": {"Al": 5.44, "Zr": 1.81}, "method": "Learned potentials made this structure. NEP89 quenched the two films, and PET-MAD relaxed them, and then, with every mass set to 25 u, melted the middle of the stack at 5000 K, held it at 3200 K for 4.5 ps, cooled it to 1400 K in 9 ps and then to 100 K, and relaxed it. r²SCAN at 500 eV (PAW, Γ point, dipole correction) then relaxed it for up to 12 steps, towards 0.12 eV/Å. Atoms tagged 0 stayed where the potentials put them, and those tagged 2 moved as one body. The undoped stacks' and crystalline oxides' values were calculated beforehand in the DFT code, with the same PAW files. A threshold shift is the vacuum step of a blank, which is the same stack with a layer of HfO₂, less this stack's.", "check_against_measurements": "This method missed its check: for six elements, differences between mean shifts were 0.32 V off, where 0.25 was allowed and predicting no change gives 0.44. That supports a large change's direction, and not its size. The other quantities are unchecked. Measured with Al alone, in other stacks: +40 mV for each 10¹⁴/cm² (Suarez-Segovia et al., IEEE Electron Device Letters), and +0.12 V for 0.56 nm of its oxide (Zheng et al., IEEE Transactions on Electron Devices, 2022). No measured shift was compared for Zr.", "limits": "There is no silicon channel, gate metal or fixed charge, and the layer was put at the interface by hand. The potentials have no explicit long-range electrostatics. PET-MAD's energies favour large dipoles more than r²SCAN's do, so it probably exaggerates differences between layers. The slab's free faces can set its gap. The melt's height is fixed by an assumed volume for each oxide, which the added thickness mostly repeats.", "note": "This is one small glass. Its step scatters from glass to glass by 0.6 to 1.2 V, depending on the layer, so only the mean of many is a prediction. A state's shares are as the DFT code divides it among the atoms, and another division would give other shares.", "zero_of_the_shifts": "The blank only adds HfO₂ to HfO₂, which should shift nothing, yet its vacuum step lies 0.26 ± 0.05 V from that of the stack with no layer, for an unknown cause. So the zero of these shifts is unsure by about that much, and those from the blank were mostly more negative than the measured ones.", "threshold_shift_of_all_cells_V": {"mean": 0.137, "standard_error": 0.077, "cells": 126, "mean_from_the_stack_with_no_layer": 0.397}, "r2SCAN": {"vacuum_step_hafnia_less_silica_eV": -2.192, "slab_gap_eV": 4.415, "highest_filled_state_shares": {"Si": 0.0, "O": 0.95, "Hf": 0.04, "Zr": 0.0, "Al": 0.01}, "lowest_empty_state_shares": {"Si": 0.0, "O": 0.29, "Hf": 0.1, "Zr": 0.6, "Al": 0.01}, "threshold_shift_V": 0.498, "largest_force_left_eV_per_angstrom": 0.085, "dopants": {"Al": {"effective_coordination_number": 4.05, "oxygen_bond_angstrom": 1.777, "share_of_its_oxygens_on_Si": 0.57, "share_of_its_oxygens_on_Hf": 0.48}, "Zr": {"effective_coordination_number": 5.0, "oxygen_bond_angstrom": 2.101, "share_of_its_oxygens_on_Si": 0.25, "share_of_its_oxygens_on_Hf": 0.58}}, "Si_O_Si_bridges": 42, "oxygens_on_one_Si": 13, "O_O_bonds": 0}, "structure_from_the_learned_potentials": {"cell_angstrom": [10.5, 10.5, 29.0], "elements": "Si O O O O O Si O O O O O Si Si O Si O O O Si O O O Si O Si Si Si O O Si Si O Si Si Si O O O Si Si O Si O O Si O O O O O Si O Si O O O O Si O Si O Si O O O O O O O O O O O O O O O Hf Hf O O O O O Hf Hf Hf Hf O O O O O O O Hf O Hf Hf O Hf O Hf Hf O O O O O Hf O O O O O O Hf O O O Hf O O Hf Hf O Hf O O Hf O Hf Hf O Hf O O O O O O Hf Hf O Zr Zr Al O O O O Al Al O O Al Al O O O O O O Al", "tags": "110111110011111110000100100001110110001000001000001010101010001011100111111222121221212111212211212222212221112112122112121111122212212211122211111111111111111111111", "positions_angstrom": [[9.317, 2.366, 11.545], [10.209, 2.018, 12.853], [5.498, 1.942, 8.009], [7.904, 7.755, 13.43], [8.122, 1.266, 11.526], [3.686, 7.479, 10.319], [2.438, 6.657, 9.725], [3.894, 5.128, 16.165], [8.62, 5.064, 6.91], [3.021, 6.167, 8.216], [3.078, 1.354, 12.652], [8.832, 3.896, 11.362], [4.867, 8.468, 10.782], [7.01, 1.276, 12.721], [3.319, 5.619, 13.252], [9.568, 7.023, 13.419], [6.966, 5.73, 11.984], [2.45, 4.68, 6.007], [6.457, 4.384, 8.238], [3.416, 8.642, 6.471], [3.221, 0.674, 7.649], [8.197, 5.775, 9.54], [1.993, 8.897, 7.266], [6.089, 3.212, 7.187], [9.972, 8.499, 14.198], [8.752, 9.887, 7.532], [2.376, 6.126, 6.701], [6.188, 8.374, 8.022], [5.011, 3.895, 6.184], [3.789, 1.704, 10.122], [1.869, 5.557, 12.618], [4.124, 0.94, 11.516], [9.232, 0.253, 6.232], [8.335, 5.439, 11.138], [0.609, 2.83, 13.887], [0.744, 7.982, 7.793], [3.233, 3.182, 8.002], [9.786, 8.64, 7.704], [1.121, 7.552, 9.327], [7.53, 5.58, 8.025], [8.826, 3.444, 6.811], [0.48, 1.343, 7.85], [0.002, 1.269, 6.29], [3.533, 9.895, 5.44], [1.942, 5.673, 10.964], [3.462, 3.5, 6.403], [7.404, 2.807, 6.339], [4.726, 8.61, 7.404], [8.807, 0.345, 8.851], [3.287, 2.171, 5.496], [5.711, 6.532, 14.3], [3.953, 1.818, 8.551], [7.094, 10.488, 13.753], [2.821, 0.724, 6.043], [5.6, 7.972, 12.115], [9.991, 2.781, 5.883], [5.581, 1.405, 12.033], [9.069, 2.975, 8.353], [6.503, 6.951, 12.981], [6.768, 6.92, 7.603], [9.789, 1.638, 8.91], [0.836, 6.633, 6.863], [4.031, 3.558, 16.569], [7.237, 9.408, 7.358], [4.169, 9.878, 11.116], [10.338, 1.957, 10.361], [9.915, 3.261, 15.009], [3.229, 7.18, 5.79], [1.272, 0.677, 5.529], [9.425, 6.401, 11.891], [7.444, 2.551, 13.613], [6.013, 8.57, 9.618], [9.109, 7.287, 17.902], [9.034, 5.553, 19.911], [9.042, 1.8, 19.947], [10.076, 5.43, 23.511], [2.019, 5.435, 23.55], [7.587, 3.687, 21.742], [0.301, 0.715, 16.38], [0.871, 0.18, 23.13], [5.217, 3.42, 17.64], [10.113, 3.679, 21.553], [2.02, 8.929, 23.55], [1.299, 7.391, 17.712], [4.82, 5.441, 23.492], [0.039, 0.35, 19.522], [3.451, 8.934, 22.015], [10.078, 3.704, 19.252], [2.486, 5.68, 17.867], [3.692, 9.032, 19.861], [4.822, 1.941, 23.493], [1.016, 2.309, 19.782], [10.113, 7.181, 21.554], [4.862, 7.186, 21.533], [0.929, 5.271, 19.151], [6.39, 1.73, 19.715], [8.704, 5.437, 22.038], [3.743, 7.334, 17.908], [8.703, 1.937, 22.037], [0.871, 7.182, 23.132], [7.589, 7.189, 21.742], [6.112, 0.189, 23.125], [4.82, 8.938, 23.489], [2.571, 9.078, 18.036], [0.872, 3.681, 23.132], [2.333, 0.181, 21.732], [4.86, 3.684, 21.537], [4.281, 10.254, 17.565], [2.97, 7.532, 15.212], [3.7, 5.407, 19.661], [6.113, 3.688, 23.125], [6.686, 0.092, 17.958], [6.289, 5.483, 19.718], [7.26, 5.439, 23.555], [3.827, 1.914, 19.781], [2.335, 3.684, 21.735], [10.076, 8.937, 23.509], [7.754, 8.822, 18.158], [6.541, 7.151, 17.841], [2.022, 1.93, 23.55], [6.278, 8.851, 19.664], [6.113, 7.189, 23.122], [2.66, 3.406, 17.553], [1.058, 9.058, 19.527], [5.084, 7.137, 19.395], [7.815, 5.645, 18.295], [9.335, 0.513, 15.055], [3.452, 1.934, 22.018], [7.263, 1.94, 23.56], [7.585, 0.19, 21.743], [5.592, 3.57, 19.579], [7.26, 8.94, 23.556], [3.451, 5.436, 22.017], [5.172, 0.065, 19.425], [2.332, 7.184, 21.73], [8.703, 8.94, 22.036], [9.002, 8.899, 19.899], [1.197, 5.49, 16.094], [10.006, 2.248, 17.621], [4.86, 0.187, 21.536], [10.08, 1.931, 23.506], [10.111, 0.177, 21.551], [10.444, 7.289, 19.399], [7.913, 1.7, 18.184], [1.278, 9.485, 16.251], [5.867, 0.122, 15.933], [1.093, 7.52, 15.419], [8.44, 2.089, 14.93], [4.312, 10.486, 14.815], [7.368, 9.174, 15.988], [1.715, 0.624, 18.109], [1.521, 1.791, 14.826], [4.055, 6.23, 14.698], [10.083, 4.878, 15.818], [7.267, 1.815, 16.22], [7.628, 3.625, 18.723], [3.299, 1.333, 14.368], [8.347, 9.361, 14.475], [9.366, 10.4, 17.847], [9.414, 6.048, 14.735], [0.902, 6.727, 13.327], [4.13, 2.516, 15.382], [1.238, 4.106, 13.164], [9.322, 4.695, 17.343], [2.423, 2.133, 18.772]]}, "structure_after_r2SCAN": {"cell_angstrom": [10.5, 10.5, 29.0], "elements": "Si O O O O O Si O O O O O Si Si O Si O O O Si O O O Si O Si Si Si O O Si Si O Si Si Si O O O Si Si O Si O O Si O O O O O Si O Si O O O O Si O Si O Si O O O O O O O O O O O O O O O Hf Hf O O O O O Hf Hf Hf Hf O O O O O O O Hf O Hf Hf O Hf O Hf Hf O O O O O Hf O O O O O O Hf O O O Hf O O Hf Hf O Hf O O Hf O Hf Hf O Hf O O O O O O Hf Hf O Zr Zr Al O O O O Al Al O O Al Al O O O O O O Al", "tags": "110111110011111110000100100001110110001000001000001010101010001011100111111222121221212111212211212222212221112112122112121111122212212211122211111111111111111111111", "positions_angstrom": [[9.402, 2.454, 11.472], [10.286, 2.114, 12.789], [5.498, 1.942, 8.009], [8.032, 7.874, 13.314], [8.187, 1.377, 11.405], [3.7, 7.538, 10.308], [2.472, 6.698, 9.694], [4.071, 5.288, 16.03], [8.62, 5.064, 6.91], [3.021, 6.167, 8.216], [3.108, 1.405, 12.59], [8.969, 3.993, 11.311], [4.904, 8.495, 10.779], [7.084, 1.388, 12.6], [3.47, 5.713, 13.148], [9.704, 7.128, 13.295], [7.1, 5.807, 11.944], [2.45, 4.68, 6.007], [6.457, 4.384, 8.238], [3.416, 8.642, 6.471], [3.221, 0.674, 7.649], [8.246, 5.815, 9.497], [1.993, 8.897, 7.266], [6.089, 3.212, 7.187], [10.122, 8.612, 14.039], [8.752, 9.887, 7.532], [2.376, 6.126, 6.701], [6.188, 8.374, 8.022], [5.011, 3.895, 6.184], [3.797, 1.725, 10.112], [2.011, 5.63, 12.536], [4.176, 0.977, 11.485], [9.232, 0.253, 6.232], [8.451, 5.52, 11.08], [0.738, 2.924, 13.78], [0.744, 7.982, 7.793], [3.233, 3.182, 8.002], [9.786, 8.64, 7.704], [1.138, 7.572, 9.327], [7.53, 5.58, 8.025], [8.826, 3.444, 6.811], [0.48, 1.343, 7.85], [0.002, 1.269, 6.29], [3.533, 9.895, 5.44], [2.024, 5.674, 10.899], [3.462, 3.5, 6.403], [7.404, 2.807, 6.339], [4.726, 8.61, 7.404], [8.807, 0.345, 8.851], [3.287, 2.171, 5.496], [5.906, 6.564, 14.266], [3.953, 1.818, 8.551], [7.227, 10.608, 13.632], [2.821, 0.724, 6.043], [5.639, 7.995, 12.112], [9.991, 2.781, 5.883], [5.628, 1.492, 11.978], [9.069, 2.975, 8.353], [6.64, 7.028, 12.928], [6.768, 6.92, 7.603], [9.789, 1.638, 8.91], [0.836, 6.633, 6.863], [4.184, 3.708, 16.393], [7.237, 9.408, 7.358], [4.238, 9.914, 11.125], [10.423, 1.991, 10.319], [10.054, 3.388, 14.886], [3.229, 7.18, 5.79], [1.272, 0.677, 5.529], [9.55, 6.506, 11.778], [7.542, 2.67, 13.469], [6.043, 8.576, 9.618], [9.32, 7.466, 17.702], [9.235, 5.73, 19.713], [9.236, 1.989, 19.755], [10.291, 5.612, 23.31], [2.234, 5.618, 23.349], [7.802, 3.87, 21.541], [0.444, 0.84, 16.227], [1.086, 0.363, 22.93], [5.381, 3.527, 17.441], [10.328, 3.862, 21.352], [2.235, 9.112, 23.349], [1.506, 7.545, 17.541], [5.036, 5.624, 23.291], [0.242, 0.538, 19.334], [3.666, 9.117, 21.814], [10.309, 3.883, 19.071], [2.695, 5.848, 17.697], [3.89, 9.222, 19.668], [5.037, 2.123, 23.292], [1.227, 2.473, 19.607], [10.328, 7.364, 21.353], [5.077, 7.369, 21.332], [1.156, 5.448, 19.002], [6.581, 1.925, 19.538], [8.919, 5.62, 21.837], [3.945, 7.507, 17.732], [8.919, 2.12, 21.836], [1.086, 7.365, 22.931], [7.804, 7.372, 21.541], [6.327, 0.372, 22.924], [5.036, 9.121, 23.288], [2.766, 9.246, 17.851], [1.088, 3.864, 22.931], [2.548, 0.364, 21.531], [5.076, 3.867, 21.336], [4.481, 10.424, 17.378], [3.148, 7.687, 15.039], [3.942, 5.552, 19.46], [6.329, 3.871, 22.924], [6.88, 0.272, 17.792], [6.512, 5.675, 19.528], [7.476, 5.622, 23.354], [4.012, 2.077, 19.59], [2.551, 3.867, 21.534], [10.291, 9.12, 23.308], [7.956, 9.0, 17.99], [6.743, 7.339, 17.659], [2.238, 2.113, 23.349], [6.478, 9.039, 19.487], [6.329, 7.372, 22.921], [2.824, 3.569, 17.376], [1.25, 9.235, 19.325], [5.306, 7.322, 19.198], [8.022, 5.819, 18.09], [9.485, 0.627, 14.888], [3.668, 2.116, 21.817], [7.479, 2.123, 23.359], [7.8, 0.373, 21.542], [5.778, 3.775, 19.37], [7.476, 9.123, 23.355], [3.667, 5.619, 21.816], [5.367, 0.259, 19.236], [2.548, 7.367, 21.529], [8.918, 9.122, 21.835], [9.206, 9.064, 19.714], [1.386, 5.644, 15.923], [10.217, 2.393, 17.464], [5.075, 0.37, 21.335], [10.296, 2.114, 23.305], [10.327, 0.36, 21.35], [10.646, 7.46, 19.203], [8.088, 1.894, 18.006], [1.435, 9.621, 16.085], [6.058, 0.26, 15.782], [1.277, 7.672, 15.257], [8.6, 2.209, 14.737], [4.488, 10.647, 14.678], [7.562, 9.32, 15.842], [1.917, 0.79, 17.908], [1.65, 1.914, 14.731], [4.217, 6.361, 14.567], [10.282, 5.009, 15.666], [7.456, 1.964, 16.046], [7.774, 3.813, 18.487], [3.417, 1.453, 14.276], [8.508, 9.49, 14.312], [9.543, 10.56, 17.679], [9.538, 6.154, 14.607], [1.044, 6.812, 13.213], [4.246, 2.703, 15.179], [1.389, 4.182, 13.071], [9.574, 4.852, 17.216], [2.612, 2.29, 18.581]]}, "run_times": ["melt and quench of 2 cells with the learned potential PET-MAD, 64 runs (165 atoms): 2,112 to 6,407 s each on 4 vCPUs (AMD EPYC, Intel Xeon).", "r²SCAN relaxation, 128 runs (165 atoms): 99 to 1,020 s each on 16 vCPUs (AMD EPYC, Intel Xeon).", "HSE06 single point, 3 runs (165 atoms): 383 to 416 s each on 16 vCPUs (AMD EPYC)."]}